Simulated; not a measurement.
{"formula": "Pd2VSe6", "space_group": "C2/m", "property": "plasma frequency and Fermi velocity", "method": {"name": "r²SCAN+rVV10", "program": "The DFT code and BoltzTraP2 26.3.1", "known_error": "In our tests on 28 metals, its plasma frequencies missed the measured ones by 13% in the median and were mostly too high, most of all in the magnets Fe and FeSn, at 1.7 and 2.6 times the measured."}, "notes": ["BoltzTraP2 interpolated the bands from 845 irreducible k-points. The sums over the Fermi surface are at 300 K, without spin–orbit coupling. The plasma frequency is Drude's, unscreened. All electrons are taken to have one mean free path λ, which isn't calculated. Correlations that make electrons heavier are left out.", "These are the figures of the magnetic order that is given, and can change much with that order.", "The remaining notes are on the crystal's structure and ground state.", "Without a U, r²SCAN+rVV10 can turn an insulating sulfide or selenide with moments into a metal, as r²SCAN did GaV₄S₈ in our tests, though most such metals had no gap in HSE06 either.", "r²SCAN+rVV10 can give a metal moments that are too large, or that the real one lacks, and can choose the wrong order."], "caution": "The crystal's structure or ground state is in some doubt; see the notes after the results.", "structure": {"cell": {"a": 12.4, "b": 3.643, "c": 8.234, "beta": 98.16}, "sites": [["Pd", "4i", 0.332, 0, 0.6713], ["V", "2a", 0, 0, 0], ["Se", "4i", 0.1395, 0, 0.5265], ["Se", "4i", 0.1975, 0, 0.1289], ["Se", "4i", 0.4703, 0, 0.2014]], "relaxed_in": "r²SCAN+rVV10", "starting_structure": "a calculated one from the Alexandria database"}, "values": {"plasma_frequency_eV": 2.59, "rms_fermi_velocity_1e5_m_per_s": 3.74, "resistivity_times_mean_free_path_1e-16_ohm_m2": 31.3, "lowest_plasma_frequency_eV": 2.1, "highest_plasma_frequency_eV": 2.88, "resistivity_times_mean_free_path_along_best_axis_1e-16_ohm_m2": 26.3, "resistivity_times_mean_free_path_along_worst_axis_1e-16_ohm_m2": 46.0, "spin_polarisation_of_current_percent": 15}, "ground_state": {"method": "r²SCAN+rVV10", "program": "dft", "energy_above_hull_meV_per_atom": 41, "magnetic_order": "ferromagnetic", "kind_of_order_is_decided_in_this_method": false}, "notes_on_the_results": {"notes": ["The plasma frequency is 2.88 eV along b, 2.72 at 21° from [101] and 2.10 at 2° from [10−1], with a root mean square of 2.59.", "The resistivity times λ is 26.3 × 10⁻¹⁶ Ω m² along b, 27.6 at 22° from [101] and 46.0 along [10−1], with a harmonic mean of 31.3.", "The mean plasma frequency is 1.96 eV for the majority spin and 1.69 eV for the minority spin, which add in squares. In these sums the two spins have 0.29 and 0.08 states per eV and atom, with root-mean-square velocities of 3.21 and 5.22 × 10⁵ m/s. With one relaxation time, the current's spin polarisation is 15%, in favour of the majority spin.", "The remaining notes are on the crystal's structure and ground state.", "The magnetic order is undecided, since the lowest states are too close to rank with confidence."]}, "run_times": {"this_property": ["r²SCAN+rVV10 single point with band energies, 6 runs (9 atoms, 480 k-points, spin-polarised): from 23 s (bands at 423 k-points) to 65 s (bands at 320 k-points) on 16 vCPUs, summing to 3.7 min.", "BoltzTraP2, band interpolation and Boltzmann transport, 3 runs (9 atoms, 10 bands): from 3 s (124 irreducible k-points) to 7 s (845 irreducible k-points) on 4 vCPUs (AMD EPYC), summing to 14 s.", "Together these used 60 vCPU-minutes."]}}